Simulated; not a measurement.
{"property": "XPS core-level shifts at a defect", "host": "β-Ga₂O₃", "formula": "Ga2O3", "space_group": "C2/m", "defect": "Sb on a site of Ga", "symbol": "Sb_Ga(0)", "charge": 0, "series": ["Core-level shifts of Sb in β-Ga₂O₃", "Core-level shifts of the host's atoms around a guest on a site of Ga in β-Ga₂O₃"], "method": "Every value is calculated by DFT, and not measured, in the plane-wave PAW program VASP 6.6.1. The cell has 170 sites, on a lattice from r²SCAN in our DFT code, with one mean-value k-point, a cutoff of 410 eV, a finer grid for the density than usual and the PAW files Ga_d_GW, O and Sb_d_GW. The start is the lowest state of this charge in an earlier search of many sites, shapes and spins, in r²SCAN and HSE06. Its relaxation is in the meta-GGA r²SCAN, as a closed shell. That state's bonds, charges and core levels are used to choose at most three atoms, within 5.5 Å of the defect. On that structure, r²SCAN, the screened hybrid HSE06 and the GGA PBEsol give each one's binding energy as the difference of two total energies (ΔSCF), without and with a whole core hole. Its electron leaves the cell, the valence electrons relax, and the atoms and the other core electrons are held. The hole has no spin, and there is no spin–orbit coupling. Such an energy holds a constant of the PAW file, so only its shift is given, from a reference in the same supercell. Our own code aligns each cell with the perfect one by its far atoms' core levels, and takes out the potential of a charged defect's images, as Kumagai and Oba's point charges (Phys. Rev. B 89, 195205) in the crystal's calculated static permittivity. Bader charges are from critic2, with the smooth valence density summed in the whole density's basins, so they can differ from all-electron ones. The warm-ups start from neutral atoms' density, which in a charged cell draws a harmless warning from VASP's mixer (BRMIX).", "definitions": "A positive shift is to a higher binding energy. It's that between two peaks of one sample, with one Fermi level, in the limit of few defects. A defect that moves the Fermi level also moves all the peaks together, which isn't counted. A charged defect's own potential is counted, with no screening by free carriers or by a nearby defect of the other sign. The initial-state part is from the Kohn–Sham core level in the ground state, and the screening part is the rest, which is negative where the electrons screen the hole better than at the reference. The final state is the one that an SCF with a closed shell reached, and there are no satellites, widths or intensities. Few atoms lie beside a dilute defect, so a shift doesn't show that its peak could be seen. A small v is a vacancy.", "lab_check": "This method missed its lab check, whose mark was a mean miss of 25%. On 36 shifts of a host's atom with one or two known bonds changed, r²SCAN's mean miss was 0.63 eV, or 56% of the measured shifts' mean size (59% in HSE06 and 52% in PBEsol). Of the 34 that were measured at 0.3 eV or more, it gave 33 the right sign and 1 almost no shift, but it gave the smaller shift of Si–H in silicon the wrong sign. All are lines of O, C, Si, Ge or As, so no metal's line was checked, and none was measured at a lone defect in a bulk crystal. They are of the same bond at a surface, at an interface or in a film, where its strain, screening and charge differ. Our shift was too large in 13 of the 14 where our defect was charged (mostly O–H), and too small in 15 of the 22 where it was neutral. On 6 shifts between two forms of a guest, mostly in heavily doped or implanted samples, r²SCAN's mean miss was 2.55 eV (89%), with every sign right. Most of that miss is from two shifts in SiO₂ between forms of opposite charge, which it made about 2.5 times too large.", "known_error": "In our tests in r²SCAN, a cell about twice as large moved 35 shifts at 16 charged defects by a mean 0.02 eV (1.5% of their mean size) and at most 0.08, and 12 shifts at 6 neutral ones by a mean 0.04 eV (6%) and at most 0.15, at a deep defect in silicon. A cutoff of 600 eV with harder PAW files for the light elements moved 20 shifts by a mean 0.01 eV (0.7%). Like atoms' core levels in the perfect cells differ by up to 0.04 eV, and mostly by under 0.01, so a shift of under 0.1 eV means little. Searching 47 defects again, with three times the random moves, found a state that was over 0.1 eV lower at 5 of their 154 stable charges (3%), all in oxides.", "lines": [{"line": "Sb 3d", "atom": "Sb1", "which": "the defect's own Sb", "neighbours_in_r²SCAN": "6 O at 2.12 to 2.37 Å", "Bader_charge_in_r²SCAN_e": 2.07, "against": "the line of Sb_Ga(+2) in the same crystal", "shift_eV": {"r²SCAN": -2.58, "HSE06": -2.55, "PBEsol": -2.35}, "agreement_between_methods": "The three methods agree on the sign. They span 0.23 eV, or 9% of their mean size.", "parts_in_r²SCAN_eV": {"initial_state": -2.47, "screening": -0.11}, "alignment_and_images_included_in_r²SCAN_eV": -0.58, "reference_sites_in_r²SCAN": [{"neighbours": "6 O at 1.97 to 2.02 Å", "Bader_charge_e": 3.06}]}, {"line": "O 1s", "atom": "O4", "which": "the O whose bonds the defect changes most, or one of several such, which is on or near a site of its own, 2.1 Å from the nearest part of the defect", "neighbours_in_r²SCAN": "2 Ga at 1.82 Å and 1 Sb at 2.15 Å", "Bader_charge_in_r²SCAN_e": -1.32, "against": "the line of O on the same kind of site in the perfect crystal", "shift_eV": {"r²SCAN": -0.55, "HSE06": -0.59, "PBEsol": -0.47}, "shift_from_the_mean_line_of_all_its_sites_eV": {"r²SCAN": -0.42, "HSE06": -0.46, "PBEsol": -0.36}, "agreement_between_methods": "The three methods agree on the sign. They span 0.12 eV, or 22% of their mean size.", "parts_in_r²SCAN_eV": {"initial_state": -0.24, "screening": -0.31}, "alignment_and_images_included_in_r²SCAN_eV": 0.08, "reference_sites_in_r²SCAN": [{"share": 0.33, "neighbours": "4 Ga at 1.87 to 2.08 Å", "Bader_charge_e": -1.31, "shift_from_the_mean_eV": 0.1}, {"is_this_atom's": true, "share": 0.33, "neighbours": "3 Ga at 1.84 to 1.94 Å", "Bader_charge_e": -1.3, "shift_from_the_mean_eV": 0.12}, {"share": 0.33, "neighbours": "3 Ga at 1.84 to 1.94 Å", "Bader_charge_e": -1.3, "shift_from_the_mean_eV": -0.22}]}, {"line": "O 1s", "atom": "O12", "which": "of the O at and around the defect, the one with the largest initial-state shift, which is on or near a site of its own, 3.3 Å from the nearest part of the defect", "neighbours_in_r²SCAN": "3 Ga at 1.85 to 1.96 Å", "Bader_charge_in_r²SCAN_e": -1.3, "against": "the line of O on the same kind of site in the perfect crystal", "shift_eV": {"r²SCAN": 0.18, "HSE06": 0.17, "PBEsol": 0.17}, "shift_from_the_mean_line_of_all_its_sites_eV": {"r²SCAN": 0.3, "HSE06": 0.3, "PBEsol": 0.28}, "agreement_between_methods": "The three methods agree on the sign. They span 0.01 eV, or 6% of their mean size.", "parts_in_r²SCAN_eV": {"initial_state": 0.25, "screening": -0.07}, "alignment_and_images_included_in_r²SCAN_eV": 0.08, "reference_sites_in_r²SCAN": [{"share": 0.33, "neighbours": "4 Ga at 1.87 to 2.08 Å", "Bader_charge_e": -1.31, "shift_from_the_mean_eV": 0.1}, {"is_this_atom's": true, "share": 0.33, "neighbours": "3 Ga at 1.84 to 1.94 Å", "Bader_charge_e": -1.3, "shift_from_the_mean_eV": 0.12}, {"share": 0.33, "neighbours": "3 Ga at 1.84 to 1.94 Å", "Bader_charge_e": -1.3, "shift_from_the_mean_eV": -0.22}]}], "structure_in_r²SCAN": {"shape": "One Sb lies on a 6-fold site of Ga, with 6 O at 2.12 to 2.37 Å. The site of Ga that holds Sb is of kind 2 of 2, which has 6 O at 1.94 to 2.07 Å in the perfect crystal.", "largest_force_eV_per_Å": 0.03, "triplet_above_the_closed_shell_at_this_structure_and_k_point_eV": 1.8, "nearest_and_most_shifted_atoms": {"columns": "atom, x, y and z (Å from the defect's middle), Bader charge (e), and initial-state shift (eV; Ga 2p, O 1s and Sb 3d) from its own site in the perfect crystal, or for one of the defect's own atoms from its reference", "rows": ["Sb1 0.000 0.000 0.000 +2.07 -2.47", "O2 -0.501 1.677 1.196 -1.30 +0.22", "O3 -0.497 -1.677 1.201 -1.30 +0.23", "O4 2.097 -0.001 0.472 -1.32 -0.24", "O5 -2.099 0.000 -0.793 -1.31 -0.03", "O6 0.043 -1.775 -1.561 -1.30 -0.19", "O7 0.039 1.773 -1.565 -1.30 -0.19", "Ga8 -0.078 -3.125 -0.065 +2.00 +0.04", "Ga9 -0.083 3.126 -0.074 +2.00 +0.04", "Ga10 -1.837 -1.555 -2.170 +1.99 +0.02", "Ga11 -1.844 1.556 -2.175 +1.99 +0.02", "O12 1.017 0.001 3.135 -1.30 +0.25", "Ga13 0.036 1.558 2.954 +1.90 +0.13", "Ga14 0.039 -1.557 2.960 +1.91 +0.13", "O15 2.352 -0.001 -2.384 -1.30 +0.21", "Ga16 2.962 1.587 0.637 +1.91 -0.04"]}, "references": {"Sb_Ga(+2)": "One Sb lies on a 6-fold site of Ga, with 6 O at 1.97 to 2.02 Å. The site of Ga that holds Sb is of kind 2 of 2, which has 6 O at 1.94 to 2.07 Å in the perfect crystal."}, "primitive_cell_Å": ["0.0000 3.0398 0.0000", "-1.3888 0.0000 5.6410", "6.1283 -1.5199 0.0022"], "supercell_matrix": [[-2, -2, -1], [-4, 1, 0], [1, -1, -2]], "nearest_image_Å": 12.6}, "run_times": ["r²SCAN relaxation in VASP, with core levels and a triplet's single point, 2 runs (170 atoms): 2,202 to 2,469 s each on 16 vCPUs (AMD EPYC).", "r²SCAN relaxation of the perfect cell in VASP, with core levels (170 atoms): 1,010 s on 16 vCPUs (AMD EPYC).", "r²SCAN single point in VASP, and its Bader charges in critic2, 3 runs (170 atoms): 534 to 631 s each on 16 vCPUs (AMD EPYC).", "r²SCAN single points without a core hole and with each, in VASP, from a semilocal warm-up, 3 runs (170 atoms): 1,054 to 3,221 s each on 16 vCPUs (AMD EPYC, Intel Xeon).", "HSE06 single point without a core hole, in VASP, from a semilocal warm-up, 3 runs (170 atoms): 2,408 to 3,733 s each on 16 vCPUs (AMD EPYC).", "HSE06 single point with a core hole, in VASP, from a semilocal warm-up, 7 runs (170 atoms): 2,514 to 5,110 s each on 16 vCPUs (AMD EPYC, Intel Xeon).", "PBEsol single points without a core hole and with each, in VASP, from a semilocal warm-up, 3 runs (170 atoms): 742 to 1,420 s each on 16 vCPUs (AMD EPYC).", "PBEsol single point without a core hole, in VASP, from a semilocal warm-up (170 atoms): 371 s on 16 vCPUs (AMD EPYC)."]}